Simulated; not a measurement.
{"step": "Ti(N(CH3)2)2* → Ti(CH3NCH2)(N(CH3)2)* + H*", "face": "TiN(100)", "about": "Part of a network of reactions for the thermal atomic layer deposition of TiN on itself. The slab was cut from the crystal at rev-vdW-DF2's lattice (a = 4.230 Å), and is 6.4 Å thick, with its lowest 50% of atoms held and N and Ti outermost. In rev-vdW-DF2 it had the lowest surface energy of 6 endings with the film's own formula, of 6 low-index faces that aren't polar, each in its smallest cell. In rev-vdW-DF2's tests of this slab with Cl, CO and an adatom, a finer k-mesh than the energies' moved an energy of adsorption by up to 0.03 eV (1.4%), a wider cell (where the site was the same) by 0.010 eV (0.5%), and more held layers by 0.12 eV (6.2%), where the percentages are of those energies' mean size. Its low work function can bring the program's warning of density in the vacuum, but 7.5 Å more vacuum moved the energies of NH₃, NH₂ and Br by under 0.001 eV (0.1% of their binding). Vibrations are taken on a rigid slab, so by the reduced mass the stretch of a bond to one of its N, other than H's, can be a quarter or more too low.", "method": "Plane-wave PAW DFT in our DFT code. rev-vdW-DF2 made the structures and vibrations, from starts that learned potentials proposed, and r²SCAN+rVV10, optB88-vdW and RPBE are single points on those structures. optB88-vdW is close kin to rev-vdW-DF2, so their agreement shows little, and RPBE has no dispersion, so it binds large fragments too weakly. A star marks what is adsorbed. Each fragment is alone in its cell on a clean face, where a film that grows is crowded and rough. Energies are electronic, with no zero-point energy unless they say so. The slab is Ti48N48, with its lowest 48 atoms held, in a cell of 1.07 nm² by 22.5 Å, with a dipole correction. Its k-mesh is 2×2 shifted for structures and 3×3 for energies, which are extrapolated from a Gaussian smearing of 0.2 eV. Each energy had a search for lower electronic states. rev-vdW-DF2's also tested for a magnet, and the other methods have spin only where it found one. Wavenumbers are with the slab held still, so by the reduced mass the stretch of a bond to one of its atoms is too low, by up to about half where that atom is much the lighter. Reactants and products are each at their lowest found, and apart, from runs that aren't among those timed here. Atoms count as bonded within 1.22 times the sum of their covalent radii plus 0.1 Å, and hollows of different stacking aren't told apart.", "search": "The learned potential PET-MAD began 18 scans and 40 guesses with the bonds half made, and refined the lowest, which it also tried at 24 other places. Another learned potential climbed from 32 copies of the lowest tops. DFT tried 2 of the lowest paths, and a lower one may exist. Moves between sites and conformers are taken to be faster than the step. One calculator jumped between all these structures, which is the likely cause of any warning on its trajectory's energy.", "known_errors": ["Against 15 barriers of small molecules on Ru, Rh, Ir and NiAl, derived from measurements (three are those of functionals that match molecular beams, one of them RPBE), the mean absolute error was 0.41 eV (46% of the mean size) in rev-vdW-DF2, 0.50 (55%) in r²SCAN+rVV10, 0.35 (39%) in optB88-vdW and 0.16 (18%) in RPBE. On average rev-vdW-DF2 put the 7 from the gas 0.56 eV (77%) too low, the 5 splittings on the surface 0.29 eV (31%) too low and the 3 recombinations 0.28 eV (22%) too high. In rev-vdW-DF2, 29 differences between them of over 0.2 eV (0.87 on average) were 58% off, and 86% had the right sign. So rev-vdW-DF2 missed our pass mark (0.2 eV and 25%, with differences under 50% off and 85% right in sign). RPBE met it. Trends between faces are barely tested. No measured case had a halogen, a precursor or a large ligand, or was on Mo or a silicide.", "In all 26 whole reactions that were checked against tabulated enthalpies (of metal halides, carbonyls and RuO₄), all four methods put the way from the gaseous precursor to the film too far uphill, by a mean 1.6 to 1.9 eV a molecule (47% to 57% of the mean size). Their spread doesn't show this error, and how it's shared among the steps is unknown.", "A random 162 steps were searched again on PET-MAD alone, about three times as hard and from another seed. In rev-vdW-DF2 its top was over 0.1 eV lower (about 14% of a typical barrier) in 24, and that much higher in 11. Only 10 of the lower ones were converged saddles that lead to the products, and those were at most 0.5 eV lower.", "As a test of the program alone, VASP made r²SCAN+rVV10 single points on the same structures for 1099 steps of smaller fragments without spin. Its barriers differed from our DFT code's by a mean 0.004 eV (0.6% of their mean size), and by at most 0.03."], "outcome": "The top is a saddle that was converged on DFT's forces, with a negative curvature along its mode. DFT relaxations from its two sides gave the structures before and after it. Those could stop at 0.05 eV/Å, so either may be a shelf and no true minimum.", "top_above_the_reactants_eV": {"rev-vdW-DF2": 0.4, "r²SCAN+rVV10": 0.44, "optB88-vdW": 0.46, "RPBE": 0.43, "range": "0.06 eV, 14% of their mean size (0.06 eV without RPBE)"}, "reaction_energy_eV": {"rev-vdW-DF2": 0.64, "r²SCAN+rVV10": 0.44, "optB88-vdW": 0.61, "RPBE": 0.58, "range": "0.20 eV, 35% of their mean size (0.20 eV without RPBE)", "signs": "agree"}, "rates": {"about": "By transition-state theory, at kT/h over the highest in free energy of the top and the two sides, with no tunnelling, diffusion or count of equivalent paths. Where two fragments meet, a constant is per site, and is to be multiplied by both coverages. The adsorbate's atoms vibrate harmonically on a rigid slab, with imaginary modes and those under 50 cm⁻¹ raised to that, which understates the entropy of what is loosely bound.", "°C": [200, 300, 400], "forward": {"rev-vdW-DF2_zero_point_change_to_the_top_eV": -0.14, "rev-vdW-DF2_prefactor_over_the_top_at_300_°C_per_s": "2.7e+12", "log10_rate_constant_per_s": {"rev-vdW-DF2": [7.5, 8.5, 9.2], "r²SCAN+rVV10": [9.2, 9.8, 10.2], "optB88-vdW": [7.8, 8.8, 9.4], "RPBE": [8.2, 9.0, 9.7], "range": [1.7, 1.3, 1.0], "range_without_RPBE": [1.7, 1.3, 1.0]}}, "backward": {"rev-vdW-DF2_zero_point_change_to_the_top_eV": 0.04, "rev-vdW-DF2_prefactor_over_the_top_at_300_°C_per_s": "8.2e+12", "log10_rate_constant_per_s": {"rev-vdW-DF2": [13.0, 13.1, 13.1], "r²SCAN+rVV10": [12.5, 12.6, 12.6], "optB88-vdW": [13.0, 13.1, 13.1], "RPBE": [13.0, 13.1, 13.1], "range": [0.5, 0.5, 0.5], "range_without_RPBE": [0.5, 0.5, 0.5]}}}, "in_rev-vdW-DF2": {"apart": {"Ti(N(CH3)2)2*": "Ti to 1 N and 4 Ti; N to 1 Ti (×2)", "Ti(CH3NCH2)(N(CH3)2)*": "Ti to 1 N and 4 Ti; N to 1 Ti (×2)", "H*": "H to 1 Ti"}, "along_the_path": {"before": {"eV_against_the_top_on_the_structures_mesh": -0.39, "parting_C2–H5_Å": 1.1, "bonded": "Ti to 1 N and 4 Ti; N to 1 Ti (×2)"}, "top": {"eV_against_the_top_on_the_structures_mesh": 0.0, "parting_C2–H5_Å": 1.5, "bonded": "Ti to 1 N and 4 Ti; N to 1 Ti (×2)"}, "after": {"eV_against_the_top_on_the_structures_mesh": -0.64, "parting_C2–H5_Å": 2.51, "bonded": "Ti to 1 N and 4 Ti; H to 1 Ti; N to 1 Ti (×2)"}}, "at_the_top": {"bonds_to_the_slab_Å": {"Ti1–N(s)": [1.91], "Ti1–Ti(s)": [2.78, 2.91, 2.95, 3.2], "N6–Ti(s)": [2.24], "N15–Ti(s)": [2.34]}, "own_bonds_Å": {"Ti1–C2": 2.22, "Ti1–H5": 1.77, "Ti1–N6": 2.05, "C2–N6": 1.42, "N6–C7": 1.46, "Ti1–N15": 2.05, "C11–N15": 1.46, "N15–C16": 1.47}, "bader_charge_e": -0.17, "bader_charges_e": {"Ti1": 1.44, "C2": 0.15, "N6": -1.19, "C7": 0.34, "C11": 0.33, "N15": -1.18, "C16": 0.29}, "work_function_eV": {"clean": 3.17, "with_it": 2.87}, "d_band_centre_of_the_bonded_atoms_when_clean_eV": 0.79, "largest_move_of_a_slab_atom_Å": 0.16, "wavenumbers_cm-1": "1028i 66 89 92 108 112 161 184 196 214 224 231 253 262 273 338 372 388 444 495 519 683 899 925 954 1030 1047 1059 1084 1110 1110 1115 1156 1182 1209 1372 1380 1395 1409 1421 1422 1425 1440 1444 1454 1720 2817 2826 2851 2857 2881 2885 2899 2936 2962 2971 3012", "structure_Å": "Ti1 0.00 0.00 1.90; C2 1.91 -0.55 2.89; H3 2.73 -1.24 2.67; H4 1.71 -0.50 3.98; H5 1.00 -1.44 2.08; N6 1.90 0.71 2.23; C7 2.39 1.85 2.99; H8 2.03 1.81 4.04; H9 3.50 1.86 3.02; H10 2.03 2.78 2.53; C11 -2.83 1.00 2.90; H12 -2.56 1.98 2.49; H13 -2.72 1.02 4.00; H14 -3.91 0.83 2.69; N15 -2.01 -0.05 2.30; C16 -2.32 -1.34 2.94; H17 -1.62 -2.12 2.61; H18 -2.27 -1.26 4.05; H19 -3.35 -1.67 2.69; Ti(s) -2.17 -0.15 -0.04; Ti(s) 0.43 -1.91 -0.08; Ti(s) -0.43 2.43 -0.13; Ti(s) 2.13 0.71 0.00; N(s) -0.02 0.26 0.00"}}, "notes": ["In rev-vdW-DF2, optB88-vdW, RPBE the top lies below the reactants or the products, so the barrier is only the rise to the higher of those."], "run_times": ["a search for a fragment's poses with the learned potential PET-MAD (115 atoms): 856 s on 16 vCPUs (AMD EPYC).", "a search for a step's saddles with the learned potential PET-MAD (115 atoms): 965 s on 16 vCPUs (Intel Xeon).", "rev-vdW-DF2 search for a saddle and its ends in our DFT code, with the learned potential PET-MAD choosing the steps, 2 runs (115 atoms): 520 to 522 s each on 16 vCPUs (AMD EPYC).", "rev-vdW-DF2 relaxation of a slab in our DFT code (96 atoms): 72 s on 16 vCPUs (Intel Xeon).", "rev-vdW-DF2 single point on a slab in our DFT code, with a search for lower electronic states, 3 runs (96 to 115 atoms): 50 to 397 s each on 16 vCPUs (AMD EPYC, Intel Xeon).", "r²SCAN+rVV10 single point on a slab in our DFT code, with a search for lower electronic states, 2 runs (96 to 115 atoms): 131 to 191 s each on 16 vCPUs (AMD EPYC).", "optB88-vdW single point on a slab in our DFT code, with a search for lower electronic states, 2 runs (96 to 115 atoms): 61 to 105 s each on 16 vCPUs (AMD EPYC, Intel Xeon).", "RPBE single point on a slab in our DFT code, with a search for lower electronic states, 2 runs (96 to 115 atoms): 46 to 47 s each on 16 vCPUs (AMD EPYC, Intel Xeon).", "searches for saddles and their ends with a learned potential, and not DFT (115 atoms): 18 s on one shared H100.", "rev-vdW-DF2 force constants of an adsorbate by finite differences in our DFT code, 4 runs (115 atoms): 385 to 598 s each on 16 vCPUs (AMD EPYC, Intel Xeon)."]}